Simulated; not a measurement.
{"formula": "Rh6CuZn", "space_group": "C2/m", "property": "relaxed structure and formation energy", "method": {"name": "r²SCAN", "program": "dft", "known_error": "On alloys and other crystals with few anions or none in our tests, it missed measured formation enthalpies by 0.05 eV per atom and volumes by 1.5% on average. Its competing phases and elements may have used any of our builds. Put on one zero, their energies agreed within 0.13 meV per atom in nine of ten, but about one magnetic run in fifty ended in another state."}, "notes": ["A learned potential took the relaxation's first steps, and DFT finished it. No distortion of lower symmetry was looked for, except any that an order of spins or orbitals brings, so the crystal may be unstable against one.", "The hull is built from a list of measured and predicted phases of these elements, in the same method. Most of those were relaxed by a learned potential and then loosely by DFT, which in a few left the potential's cell as it was.", "In our tests the cohesive energies of 22 transition metals missed by 0.4 eV per atom on average, and a compound carries its elements' errors in proportion.", "The states at the Fermi level are averaged over about 0.1 eV.", "A label such as Rh1 counts that element's sites, in the structure's order.", "The formation energy is relative to fcc Rh, fcc Cu and hcp Zn.", "Our list of phases has no other structure of this formula, so none was compared."], "structure": {"cell": {"a": 8.456, "b": 3.763, "c": 7.534, "beta": 116.48}, "sites": [["Rh", "4i", 0.2494, 0, 0.3739], ["Rh", "4i", 0.2508, 0, 0.8759], ["Rh", "4i", 0.4998, 0, 0.2485], ["Cu", "2a", 0, 0, 0], ["Zn", "2c", 0, 0, 0.5]], "relaxed_in": "r²SCAN", "before_relaxation": {"source": "a calculated one from the Alexandria database", "space_group": "C2/m", "cell": {"a": 8.566, "b": 3.812, "c": 7.63, "beta": 116.46}, "sites": [["Rh", "4i", 0.2494, 0, 0.3738], ["Rh", "4i", 0.2508, 0, 0.876], ["Rh", "4i", 0.4999, 0, 0.2485], ["Cu", "2a", 0, 0, 0], ["Zn", "2c", 0, 0, 0.5]]}}, "values": {"formation_energy_eV_per_atom": -0.088, "energy_above_hull_meV_per_atom": 21, "cohesive_energy_eV_per_atom": 4.84, "band_gap_eV": 0.0, "states_at_fermi_level_per_eV_per_atom": 0.79, "unenhanced_sommerfeld_coefficient_mJ_per_K2_per_mol_of_atoms": 1.86, "density_g_per_cm3": 11.55, "volume_Å3_per_atom": 13.41, "magnetic_order": "none", "dimensions_of_bonding": 3, "is_polar": false, "nearest_neighbours_Å": {"Rh–Cu": 2.65, "Rh–Rh": 2.65, "Rh–Zn": 2.67}, "neighbours": {"Rh1": "8 Rh at 2.66 to 2.69 Å, 1 Cu at 2.66 Å and 3 Zn at 2.67 Å [cuboctahedron]", "Rh2": "8 Rh (1 at 2.65, 5 at 2.66 and 2 at 2.67 Å), 3 Cu (2 at 2.66 and 1 at 2.67 Å) and 1 Zn at 2.68 Å [cuboctahedron]", "Rh3": "8 Rh at 2.65 to 2.69 Å, 2 Cu at 2.65 Å and 2 Zn at 2.67 Å [cuboctahedron]", "Cu": "12 Rh (4 at 2.65, 6 at 2.66 and 2 at 2.67 Å) [cuboctahedron]", "Zn": "12 Rh (10 at 2.67 and 2 at 2.68 Å) [cuboctahedron]"}, "shortest_distances_of_other_pairs_Å": {"Cu–Cu": 3.76, "Zn–Zn": 3.76, "Cu–Zn": 3.77}, "lowest_mixture_of_other_formulas": [{"formula": "Rh", "share_of_atoms": 0.625}, {"formula": "RhZn", "space_group": "Pm-3m", "share_of_atoms": 0.25, "formation_energy_eV_per_atom": -0.436, "structure_is_from": "the Materials Project"}, {"formula": "Cu", "share_of_atoms": 0.125}], "energy_above_that_mixture_meV_per_atom": 21}, "notes_on_the_results": {"notes": ["No lower state came from starting with parallel or opposed spins."]}, "run_times": {"relaxation_and_ground_state": ["The learned potential PET-MAD, first guess at the structure, which DFT may not use (8 atoms): 14 s on 4 vCPUs (AMD EPYC).", "r²SCAN single point, 3 runs (8 atoms): from 11 s (375 k-points, light settings) to 13 s (384 k-points, light settings) on 4 vCPUs (AMD EPYC), summing to 37 s.", "r²SCAN single point, 9 runs: from 5 s (8 atoms, 375 k-points, spin-polarised, light settings) to 18 s (16 atoms, 192 k-points, spin-polarised, light settings) on 16 vCPUs (AMD EPYC), summing to 96 s.", "r²SCAN relaxation (8 atoms, 400 k-points, 5 steps): 11 s on 16 vCPUs (AMD EPYC).", "r²SCAN single point with band energies (8 atoms, 432 k-points, bands at 588 k-points): 18 s on 16 vCPUs (AMD EPYC).", "Together these used 37 vCPU-minutes."]}}